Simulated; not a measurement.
{"formula": "Pd(NO3)2", "space_group": "P2_1/c", "property": "point defect", "of": {"defect": "Mn on Pd's site"}, "method": {"name": "r²SCAN+rVV10 supercell at one k-point, searched from several starting structures in PBEsol, corrected for its size, and set against HSE06's band edges", "program": "VASP 6.6.1, with our DFT code for the band edges and the permittivity, and pydefect 0.10.1 for the correction", "known_error": "Twenty-nine levels of Ti to Cu, nearly all in tetrahedral semiconductors, were 0.2 eV from measured ones on average, but both in gaps of over 3.5 eV were 0.8 too high; formation energies were 0.5 eV off for Schottky and Frenkel pairs, nearly all in halides, and a like calculation of neutral oxygen vacancies was 0.8 eV off."}, "notes": ["Charges from +3 to −1 were calculated, in a supercell of 72 atoms whose images lie 10.1 Å apart. There, at one mean-value k-point, away from Γ, VASP relaxed 25 defect structures with PBEsol, and then, with r²SCAN+rVV10, the best at each charge that the defect held. A relaxation stops, often at its first step in the second functional, once it is predicted to gain under 4 meV more in the first or 8 meV in the second, and that gain is counted. One that runs out of steps may have up to 50 meV left. The size correction (after Kumagai and Oba) uses a static permittivity of 3.7 to 6.5 by axis.", "Only the nearest neighbours are listed, so longer bonds may be left out.", "The remaining notes are on the crystal's structure and ground state.", "In our tests on compounds of Rh, Ir, Pd, Pt or Au with oxygen or a halogen, the gap in r²SCAN+rVV10 was typically 30 to 50% narrower than HSE06's, which may itself be too wide."], "caution": "Some of these results are doubtful; see the notes after them.", "structure": {"cell": {"a": 4.61, "b": 5.93, "c": 8.138, "beta": 108.53}, "sites": [["Pd", "2a", 0, 0, 0], ["N", "4e", 0.2939, 0.1848, 0.328], ["O", "4e", 0.031, 0.1935, 0.2099], ["O", "4e", 0.3315, 0.1919, 0.9614], ["O", "4e", 0.5015, 0.0684, 0.3171]], "relaxed_in": "r²SCAN+rVV10", "starting_structure": "a calculated one from the Materials Project"}, "values": {"stable_charges": null, "transition_levels": null, "formation_energy_with_fermi_level_at_valence_band_top_eV": null, "formation_energy_with_fermi_level_in_mid_gap_eV": null}, "ground_state": {"method": "r²SCAN+rVV10", "program": "our DFT code", "energy_above_hull_meV_per_atom": 0, "magnetic_order": "none"}, "notes_on_the_results": {"notes": ["The band edges are HSE06's, by our DFT code, 3.5 eV apart. Aligned by the mean electrostatic potential, HSE06's valence-band top lies 0.97 eV below r²SCAN+rVV10's, and its conduction-band bottom 0.77 eV above r²SCAN+rVV10's, whose gap is 1.79 eV with the supercell's settings. Unless it is said below, a deep level stays put while those edges move, so its depth changes by that edge's shift.", "The defect's levels aren't settled, since at a charge of +2 and −1 a run didn't finish or didn't settle.", "The study goes on without counting those runs of the defect, so none of the numbers below is settled. That leaves no calculated state at a charge of +2 and −1, though one there may be stable. It may lie far lower, so any formation energy below may be far too high, and any charge beyond those that were calculated is a guess. As the Fermi level rises through the gap, the defect's charge goes from +1 to 0. (+1/0) lies 0.76 eV above the valence-band top and 2.78 eV below the conduction-band bottom.", "At a charge of +1, with four unpaired electrons and 93% of the atoms' spin on one Mn, it has 4 O at 1.93 to 1.98 Å, where Pd had 4 O at 2.02 Å. At a charge of 0, with five unpaired electrons and 96% of the atoms' spin on one Mn, it has 6 O at 2.11 to 2.46 Å, where Pd had 4 O at 2.02 Å.", "Formation energy, not settled: 1.65 eV with the Fermi level in mid-gap (0.89 eV at the valence-band top and 1.65 eV at the conduction-band bottom), with chemical potentials, counted from the elements at 0 K, of −6.23 eV for Mn and −1.52 eV for Pd, in equilibrium with solid PdO₂ (structure by analogy) and solid MnO₂ from the Materials Project. By these energies the crystal can't form from N₂ and O₂ at 1000 K and 1 bar (−1.03 eV for N and −1.10 eV for O), so the growth that needs the least of those gases is taken, whether or not it is the best.", "At a charge of +1 the defect can capture an electron from the conduction-band bottom, which frees 2.78 eV. Its luminescence isn't settled, since its levels aren't, so these numbers are only for information. The atoms then move, by 2.3 amu^½ Å in mass-weighted distance, and give 0.86 eV to phonons, so the emission peaks at 1.91 eV. Of that relaxation, 0.12 eV is the correction for the cell's size, mostly for the ions' polarisation beyond it. The motion and its forces are only those within the cell. By the forces that set off that motion, the phonons' mean energy is 79 meV, and so the Huang–Rhys factor is 11. That makes the band 0.61 eV wide at half its height in the cold, and 0.64 eV at 300 K. The two states' parabolas cross 1.1 eV up, which is the classical barrier to capture without light. Any error in HSE06's gap passes into these energies.", "At a charge of +3, +2 and −1 at least one starting structure didn't settle, or rearranged the whole cell, and is left out. Where Mn has a partly filled d or f shell, its levels are less sure, since r²SCAN misplaces such a shell. (+1/0) lies inside r²SCAN+rVV10's own valence band, and is in the gap only if it really stays put while that edge moves to HSE06's."]}, "run_times": {"this_property": ["Our DFT code, r²SCAN single point (18 atoms, 54 k-points): 7 s on 4 vCPUs (AMD EPYC).", "Our DFT code, r²SCAN single point (18 atoms, 200 k-points): 8 s on 16 vCPUs (AMD EPYC).", "Our DFT code, r²SCAN single point with band energies (18 atoms, 54 k-points, bands at 101 k-points): 7 s on 16 vCPUs (AMD EPYC).", "Our DFT code, r²SCAN single point with band energies, 2 runs (18 atoms): 6 s (54 k-points, bands at 11 k-points) and 11 s (96 k-points, bands at 4 k-points) on 4 vCPUs (AMD EPYC).", "Our DFT code, HSE06 single point with band energies (18 atoms, 54 k-points, bands at 1 k-point): 55 s on 16 vCPUs (AMD EPYC).", "Our DFT code, r²SCAN DFPT Γ-point phonons, permittivity and Born charges with their ground state (18 atoms, 72 k-points, further k-points of its own for the field's response): 49 s on 16 vCPUs (AMD EPYC).", "pydefect, finite-size charge corrections, 18 runs: 2 to 3 s each on 4 vCPUs (AMD EPYC), summing to 50 s.", "Its runs, timed or not, include those on the perfect crystal, and any on an element, but not those behind its hull of competing phases."]}}